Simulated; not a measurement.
{"formula": "LaMoPO", "space_group": "P4/nmm", "property": "relaxed structure and formation energy", "method": {"name": "r²SCAN", "program": "dft", "known_error": "On compounds other than oxides and halides in our tests, it missed measured formation enthalpies by 0.06 eV per atom and volumes by 1.6% on average. Its competing phases and elements may have used any of our builds. Put on one zero, their energies agreed within 0.13 meV per atom in nine of ten, but about one magnetic run in fifty ended in another state."}, "notes": ["A learned potential took the relaxation's first steps, and DFT finished it. No distortion of lower symmetry was looked for, except any that an order of spins or orbitals brings, so the crystal may be unstable against one.", "The hull is built from a list of measured and predicted phases of these elements, in the same method. Most of those were relaxed by a learned potential and then loosely by DFT, which in a few left the potential's cell as it was.", "In our tests the cohesive energies of 22 transition metals missed by 0.4 eV per atom on average, and a compound carries its elements' errors in proportion.", "The states at the Fermi level are averaged over about 0.1 eV.", "Our list of phases has no other structure of this formula, so none was compared."], "values": {"formation_energy_eV_per_atom": -2.055, "energy_above_hull_meV_per_atom": 20, "cohesive_energy_eV_per_atom": 6.0, "band_gap_eV": 0.0, "states_at_fermi_level_per_eV_per_atom": 0.31, "unenhanced_sommerfeld_coefficient_mJ_per_K2_per_mol_of_atoms": 0.73, "density_g_per_cm3": 6.49, "volume_Å3_per_atom": 18.01, "magnetic_order": "none", "list_of_orders": [{"order": "parallel spins (0.2 μB on Mo)", "energy_meV_per_magnetic_atom": -3.5}, {"order": "spins opposed in all of the Mo–Mo pairs at 9.34 Å (0.2 μB on Mo)", "energy_meV_per_magnetic_atom": -3.4}, {"order": "no moments", "energy_meV_per_magnetic_atom": 0}], "dimensions_of_bonding": 3, "is_polar": false, "nearest_neighbours_Å": {"La–O": 2.35, "Mo–P": 2.51}, "neighbours": {"La": "4 O at 2.35 Å and 4 P at 3.32 Å [LaO₄P₄ square antiprism]", "Mo": "4 P at 2.51 Å and 4 Mo at 2.78 Å [MoP₄ tetrahedron, angles 103 to 113°]", "P": "4 Mo at 2.51 Å and 4 La at 3.32 Å", "O": "4 La at 2.35 Å"}, "shortest_distances_of_other_pairs_Å": {"La–La": 3.79, "La–Mo": 3.91}, "lowest_mixture_of_other_formulas": [{"formula": "La2O3", "space_group": "P-3m1", "share_of_atoms": 0.417, "formation_energy_eV_per_atom": -3.683, "structure_is_from": "the Materials Project"}, {"formula": "MoP", "space_group": "P-6m2", "share_of_atoms": 0.25, "formation_energy_eV_per_atom": -0.709, "structure_is_from": "the Materials Project"}, {"formula": "LaP", "space_group": "Fm-3m", "share_of_atoms": 0.167, "formation_energy_eV_per_atom": -1.823, "structure_is_from": "the Materials Project"}, {"formula": "Mo3P", "space_group": "I-42m", "share_of_atoms": 0.167, "formation_energy_eV_per_atom": -0.357, "structure_is_from": "the Materials Project"}], "energy_above_that_mixture_meV_per_atom": 20}, "structure": {"origin_choice": 2, "cell": {"a": 3.926, "c": 9.349}, "sites": [["La", "2c", 0.25, 0.25, 0.3623], ["Mo", "2a", 0.75, 0.25, 0], ["P", "2c", 0.25, 0.25, 0.8332], ["O", "2b", 0.75, 0.25, 0.5]], "relaxed_in": "r²SCAN", "before_relaxation": {"source": "a calculated one from the Open Quantum Materials Database", "space_group": "P4/nmm", "origin_choice": 2, "cell": {"a": 3.941, "c": 9.236}, "sites": [["La", "2c", 0.25, 0.25, 0.3617], ["Mo", "2a", 0.75, 0.25, 0], ["P", "2c", 0.25, 0.25, 0.8319], ["O", "2b", 0.75, 0.25, 0.5]]}}, "notes_on_the_results": {"notes": ["Through its 4 P and 4 O, La shares faces with 4 La, edges with 4 La and 4 Mo, and corners with 4 La and 8 Mo. Through its 4 P, Mo shares edges with 4 La and 4 Mo, and corners with 8 La and 4 Mo (Mo–P–Mo 103°).", "The formation energy is relative to double hcp La, bcc Mo, black P (measured enthalpies usually start from red P or else from white P, which lies higher) and O₂ molecules.", "This is the lowest state found from ten collinear starts. The list's distances and energies, per Mo, are from rougher runs with fewer k-points, on the structure relaxed from parallel spins. The differences below zero are too small for those runs to tell, and the lowest had no final run."]}, "run_times": {"relaxation_and_ground_state": ["The learned potential PET-MAD, first guess at the structure, which DFT may not use (8 atoms): 10 s on 4 vCPUs (Intel Xeon).", "r²SCAN single point, 14 runs: from 8 s (8 atoms, 256 k-points, light settings) to 37 s (8 atoms, 600 k-points, spin-polarised) on 4 vCPUs (Intel Xeon), summing to 4.9 min.", "r²SCAN single point, 6 runs (16 atoms, spin-polarised): from 6 s (128 k-points, light settings) to 39 s (324 k-points) on 16 vCPUs, summing to 1.8 min.", "r²SCAN relaxation (8 atoms, 256 k-points, 7 steps): 19 s on 4 vCPUs (Intel Xeon).", "r²SCAN relaxation, 2 runs (5 steps): 9 s (8 atoms, 648 k-points) and 23 s (16 atoms, 324 k-points) on 16 vCPUs (Intel Xeon).", "r²SCAN single point with band energies (8 atoms, 294 k-points, bands at 160 k-points): 16 s on 4 vCPUs (Intel Xeon).", "Together these used 59 vCPU-minutes."]}}